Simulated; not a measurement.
{"formula": "MoSeS", "space_group": "P-3m1", "property": "point defect", "of": {"defect": "N on S's site"}, "method": {"name": "HSE06 supercell at one k-point, with the atoms held where r²SCAN+rVV10 left them after a search in PBEsol, and corrected for its size", "program": "VASP 6.6.1, with our DFT code for the band gap and the permittivities, and pydefect 0.10.1 for the correction"}, "notes": ["Charges from +1 to −1 were calculated, in a supercell of 54 atoms whose images lie 9.7 Å apart. There, at one mean-value k-point, away from Γ, VASP relaxed eight defect structures with PBEsol, and then, with r²SCAN+rVV10, the best at each charge that the defect held. A relaxation stops, often at its first step in the second functional, once it is predicted to gain under 4 meV more in the first or 8 meV in the second, and that gain is counted. One that runs out of steps may have up to 50 meV left. The size correction (after Kumagai and Oba) uses a static permittivity of 6.3 to 15.8 by axis.", "Only the nearest neighbours are listed, so longer bonds may be left out."], "caution": "Some of these results are doubtful; see the notes after them.", "values": {"host_band_gap_eV": 1.26, "stable_charges": [0, -1], "transition_levels": [{"charges": "0/-1", "above_valence_band_eV": null, "below_conduction_band_eV": null}]}, "structure": {"cell": {"a": 3.238, "c": 12.775}, "sites": [["Mo", "2d", "1/3", "2/3", 0.2401], ["Se", "2d", "1/3", "2/3", 0.6276], ["S", "2d", "1/3", "2/3", 0.8791]], "relaxed_in": "r²SCAN+rVV10", "starting_structure": "a calculated one from the Open Quantum Materials Database"}, "ground_state": {"method": "r²SCAN+rVV10", "program": "our DFT code", "energy_above_hull_meV_per_atom": 10, "magnetic_order": "none"}, "notes_on_the_results": {"notes": ["VASP then ran HSE06 on two of the defect's structures and on the perfect cell, with the atoms held. Those are the states that were stable in r²SCAN or might become so, and the hybrid hasn't tested any other charge. The valence-band top is the perfect cell's highest level, moved by r²SCAN's step from its k-point to the true top, and the gap of 1.3 eV is HSE06's by our DFT code.", "A carrier is widely spread in the hybrid. In so small a cell its exchange with itself and the size correction then make its level too deep, so that isn't settled. In our tests such acceptors came out 0.15 to 0.35 eV deeper than measured.", "As the Fermi level rises through the gap, the defect's charge goes from 0 to −1. (0/−1) isn't settled, and came out 0.58 eV above the valence-band top and 0.68 eV below the conduction-band bottom. No positive state was found to be stable in the gap.", "Counting from the valence-band top, the study from r²SCAN+rVV10's energies, in the same gap, has (0/−1) at 0.30 eV.", "At a charge of −1, it has 3 Mo at 2.01 Å, where S had 3 Mo at 2.41 Å, and lies 0.5 Å off the site. At a charge of 0, with one unpaired electron and 61% of the atoms' spin on two Mo and one N, it has 3 Mo at 2.01 Å, where S had 3 Mo at 2.41 Å, and lies 0.5 Å off the site.", "At a charge of 0 a carrier has a wide orbital, which in so small a cell gains up to 0.13 eV too much by exchange with itself, so it may be bound that much less.", "The remaining notes are on the crystal's structure and ground state.", "At its size, the gap in r²SCAN+rVV10 is typically 20 to 40% too narrow, by our tests, and can be under half the real one."], "on_the_method": {"known_error": "Only two deep acceptors' levels were checked, which were 0.06 and 0.13 eV deeper than measured."}}, "run_times": {"this_property": ["Our DFT code, r²SCAN single point, 2 runs (6 atoms): 5 s (98 k-points) and 9 s (432 k-points) on 4 vCPUs.", "Our DFT code, r²SCAN single point with band energies, 3 runs (6 atoms, 225 k-points): from 5 s (bands at 21 k-points) to 13 s (bands at 179 k-points) on 4 vCPUs (AMD EPYC), summing to 26 s.", "Our DFT code, HSE06 single point with band energies (6 atoms, 225 k-points, bands at 1 k-point): 59 s on 16 vCPUs (AMD EPYC).", "Our DFT code, HSE06 single point (6 atoms, 225 k-points): 38 s on 16 vCPUs (AMD EPYC).", "Our DFT code, r²SCAN single point with band energies (6 atoms, 225 k-points, bands at 4 k-points): 6 s on 4 vCPUs (AMD EPYC).", "Our DFT code, r²SCAN DFPT Γ-point phonons, permittivity and Born charges with their ground state (6 atoms, 225 k-points, further k-points of its own for the field's response): 25 s on 16 vCPUs (AMD EPYC).", "pydefect, finite-size charge corrections, 12 runs: 2 to 4 s each on 4 vCPUs (Intel Xeon), summing to 26 s.", "Its runs, timed or not, include those on the perfect crystal, and the semilocal search for the defect's structures."]}}